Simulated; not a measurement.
{"formula": "MgZnO2", "space_group": "Pmc2_1", "property": "a dopant's or impurity's charge states, levels and formation energy", "of": {"defect": "interstitial Si"}, "series": ["Guests between the atoms in MgZnO2 (Pmc2_1)", "Si between the atoms in different crystals"], "results": {"r²SCAN": {"method": {"name": "r²SCAN supercell at one k-point, searched from several starting structures in PBEsol, with more supplied afterwards, corrected for its size, and set against HSE06's band edges, with the energies of the states that are stable or nearly so from a larger supercell of 160 atoms", "program": "VASP 6.6.1 for the supercells and the alignment of the band edges, and our DFT code for the host's permittivities, gap in HSE06 and competing phases, with our own scripts for the search, the relaxations and the size correction", "known_error": "As it's run here, against 10 measured levels of interstitials (all in Si or Ge), this method was 0.08 eV off on average, or 7% of the gap (18% at worst), where guessing mid-gap is 27% off. Any that it didn't find in the gap (2) count as at its edge. That passed our mark. The tests of the method as it's run here weren't blind: the calculation, and our rules for which values count, were refined after results on those cases had been seen, though nothing was fitted to them. Formation energies were checked only for 8 interstitial 3d metals in Si, and were 0.43 eV (16%) from measured ones on average, and mostly too low.", "formation_energies": "They are VASP's, all lowered by 0.26 eV, which is our DFT code's difference from it on single points at a charge of +4, each with its own elements. That is because VASP's PAW files here are lighter."}, "values": {"host_band_gap_in_HSE06_eV": 3.87, "stable_charges": [4, 2, 1], "further_charges_may_be_stable": true, "transition_levels": [{"charges": "+4/+2", "below_conduction_band_eV": 0.79}, {"charges": "+2/+1", "above_valence_band_eV": null, "below_conduction_band_eV": null}], "formation_energy_with_fermi_level_at_valence_band_top_eV": {"+3": -3.16, "+2": -0.38, "+1": null}, "growth_for_these_energies": {"favours_the_defect": "most", "chemical_potentials_from_elements_at_0_K_eV": {"Si": -3.1}, "in_equilibrium_with": ["the phases into which the crystal would decompose, in its place", "elemental Zn", "solid ZnO from the Materials Project", "solid MgO from the Materials Project", "solid Mg₂SiO₄ from the Materials Project"]}}, "bader_charges": {"method": "Bader's partition of r²SCAN's density in our DFT code, on VASP's structures and spins, in units of e. They are usually much smaller than formal charges.", "by_the_cell's_charge": {"+4": {"guest": 3.3, "nearest_neighbours": [{"element": "O", "count": 4, "mean_charge": -1.62, "in_the_perfect_crystal": -1.5}]}, "+2": {"guest": 3.3, "nearest_neighbours": [{"element": "O", "count": 4, "mean_charge": -1.67, "in_the_perfect_crystal": -1.5}]}}}}, "HSE06": {"method": {"name": "HSE06 supercell at one k-point, with the atoms relaxed from where r²SCAN left them after a search in PBEsol, and from the structures that were supplied afterwards, and corrected for its size, with r²SCAN's changes of energy in a larger supercell of 160 atoms", "program": "Our DFT code, after the semilocal runs in VASP 6.6.1, with our own scripts for the search, the relaxations and the size correction", "known_error": "As it's run here, against 9 measured levels of interstitials (all in Si or Ge), this method was 0.13 eV off on average, or 12% of the gap (28% at worst), where guessing mid-gap is 26% off. Any that it didn't find in the gap (2) count as at its edge. That missed our pass mark, since it lacked over a fifth of the levels. It gave no value for 1 more. The tests of the method as it's run here weren't blind: the calculation, and our rules for which values count, were refined after results on those cases had been seen, though nothing was fitted to them."}, "values": {"host_band_gap_eV": 3.87, "stable_charges": null, "transition_levels": [{"charges": "+4/+2", "above_valence_band_eV": null, "below_conduction_band_eV": null}, {"charges": "+2/+1", "above_valence_band_eV": null, "below_conduction_band_eV": null}, {"charges": "+1/0", "above_valence_band_eV": null, "below_conduction_band_eV": null}]}}, "DD-RSH-CAM": {"method": {"name": "DD-RSH-CAM supercell at one k-point, with the atoms relaxed from where r²SCAN left them after a search in PBEsol, and from the structures that were supplied afterwards, and corrected for its size, with r²SCAN's changes of energy in a larger supercell of 160 atoms", "program": "Our DFT code, after the semilocal runs in VASP 6.6.1, with our own scripts for the search, the relaxations and the size correction", "known_error": "As it's run here, against 9 measured levels of interstitials (all in Si or Ge), this method was 0.23 eV off on average, or 20% of the gap (54% at worst), and mostly too high, where guessing mid-gap is 26% off. Any that it didn't find in the gap (2) count as at its edge. That missed our pass mark, since it lacked over a fifth of the levels. It gave no value for 1 more. The tests of the method as it's run here weren't blind: the calculation, and our rules for which values count, were refined after results on those cases had been seen, though nothing was fitted to them."}, "values": {"host_band_gap_eV": 5.73, "stable_charges": null, "transition_levels": [{"charges": "+4/+2", "below_conduction_band_eV": 1.13}, {"charges": "+2/0", "above_valence_band_eV": null, "below_conduction_band_eV": null}]}}}, "formation_energy_from_the_elements_in_mid_gap": {"about": "The guest comes from its element at 0 K, and any atom that it replaces returns to its own, so no compound limits their chemical potentials. The Fermi level is in the middle of HSE06's gap, and each method has its own lowest charge there. The elements have r²SCAN's structures and magnetic orders in each method, but for weak moments and moves worth under 0.05 eV, and any change that r²SCAN found in a larger supercell is added in each, unless the notes on HSE06 say otherwise. Unless it's noted otherwise, the r²SCAN and rev-vdW-DF2 values are VASP's, shifted by our DFT code's difference from it on single points in r²SCAN. The HSE06 value comes from the same code and supercells as its levels, with no dispersion forces. The rev-vdW-DF2 value comes from single points in VASP on r²SCAN's structures and spins, at each charge within 0.5 eV of the lowest in r²SCAN. HSE06's and rev-vdW-DF2's formation energies haven't been checked against measurements. The shift of VASP's values is 0.26 eV downwards."}, "explaining_quantities": {"about": "These are for the first supercell, and the charges that came out stable, except those whose energy is only an estimate. Each functional relaxes from the last one's structure, and stops once it's predicted to gain under 8 meV more (16 in r²SCAN, after its first step), so distances may be a few hundredths of an Å off its own minimum, or still the last one's. One k-point can split bonds that should be equal, by as much as 6% for a soft centre in a narrow gap, and so a splitting of that size doesn't show a real distortion. A guest's move off its site may be false too. Orbitals are Kohn–Sham ones at the supercell's one k-point, which misses the band edges, and count from that functional's own valence-band top with no correction for the cell's charge, so they aren't transition levels. The nearest atoms needn't all be bonded.", "host_band_edges_on_r²SCAN's_structure_with_the_mean_potentials_aligned": {"r²SCAN": {"valence_band_top_eV": 0.0, "conduction_band_bottom_eV": 2.66}, "HSE06": {"valence_band_top_eV": -0.92, "conduction_band_bottom_eV": 2.95}}, "host_static_permittivity_in_r²SCAN_principal_values": [6.5, 6.9, 7.7], "r²SCAN": {"moments_and_shares": "within VASP's atomic spheres", "by_charge": {"+4": {"nearest_atoms_Å": {"O": [1.66, 1.66, 1.67, 1.67]}, "largest_move_of_a_host_atom_Å": 3.13, "the_cell's_moment_μB": 0, "highest_filled_orbital": {"eV": -0.06, "percent_on_the_guest": 0}, "lowest_empty_orbital": {"eV": 3.23, "percent_on_the_guest": 1}}, "+2": {"nearest_atoms_Å": {"O": [1.64, 1.66, 1.67, 1.67]}, "largest_move_of_a_host_atom_Å": 3.1, "the_cell's_moment_μB": 0, "highest_filled_orbital": {"eV": 1.96, "percent_on_the_guest": 0}, "lowest_empty_orbital": {"eV": 3.53, "percent_on_the_guest": 1}}}}, "HSE06": {"moments_and_shares": "Hirshfeld's and Voronoi's, in our DFT code", "by_charge": {"+4": {"is_settled": false, "nearest_atoms_Å": {"O": [1.65, 1.66, 1.66, 1.67]}, "largest_move_of_a_host_atom_Å": 3.14, "the_cell's_moment_μB": 0, "highest_filled_orbital": {"eV": -0.07, "percent_on_the_guest": 0}, "lowest_empty_orbital": {"eV": 4.48, "percent_on_the_guest": 1}}, "+2": {"is_settled": false, "nearest_atoms_Å": {"O": [1.64, 1.66, 1.66, 1.66]}, "largest_move_of_a_host_atom_Å": 3.09, "the_cell's_moment_μB": 0, "highest_filled_orbital": {"eV": 2.6, "percent_on_the_guest": 0}, "lowest_empty_orbital": {"eV": 4.74, "percent_on_the_guest": 1}}}}, "DD-RSH-CAM": {"moments_and_shares": "Hirshfeld's and Voronoi's, in our DFT code", "by_charge": {"+4": {"is_settled": false, "nearest_atoms_Å": {"O": [1.64, 1.64, 1.65, 1.65]}, "largest_move_of_a_host_atom_Å": 3.14, "the_cell's_moment_μB": 0, "highest_filled_orbital": {"eV": -0.12, "percent_on_the_guest": 0}, "lowest_empty_orbital": {"eV": 6.36, "percent_on_the_guest": 1}}, "+2": {"is_settled": false, "nearest_atoms_Å": {"O": [1.63, 1.65, 1.65, 1.65]}, "largest_move_of_a_host_atom_Å": 3.08, "the_cell's_moment_μB": 0, "highest_filled_orbital": {"eV": 3.29, "percent_on_the_guest": 0}, "lowest_empty_orbital": {"eV": 6.61, "percent_on_the_guest": 1}}, "0": {"is_settled": false, "nearest_atoms_Å": {"O": [1.65, 1.72, 1.83, 1.83]}, "largest_move_of_a_host_atom_Å": 1.21, "the_cell's_moment_μB": 0, "highest_filled_orbital": {"eV": 4.25, "percent_on_the_guest": 1}, "lowest_empty_orbital": {"eV": 7.0, "percent_on_the_guest": 2}}}}}, "structure": {"host": {"relaxed_in": "r²SCAN", "relaxed_by": "our DFT code", "cell": {"a": 3.265, "b": 5.614, "c": 5.153}, "sites": [["Mg", "2a", 0, 0.1706, 0], ["Zn", "2b", 0.5, 0.333, 0.5002], ["O", "2a", 0, 0.1638, 0.6163], ["O", "2b", 0.5, 0.3324, 0.1146]], "starting_structure": "an ordered model of a disordered alloy, made by putting other elements into a structure from the Materials Project or the Crystallography Open Database and relaxing it with the learned potential PET-OMat"}, "defect_in_r²SCAN": {"supercell_vectors_Å": [[-6.529, 5.614, 5.153], [-6.529, 5.614, -5.153], [-6.529, -5.614, 5.153]], "the_16_nearest_atoms_from_the_guest_by_charge_Å": {"+4": [["O", 0.02, 1.59, 0.46], ["O", -0.04, -0.08, -1.66], ["O", 1.34, -0.84, 0.52], ["O", -1.38, -0.68, 0.64], ["Mg", 1.58, -0.98, -2.52], ["Mg", 1.65, 2.7, -0.08], ["Zn", -1.62, -2.6, 0.8], ["O", 0.07, 0.01, 3.2], ["Mg", 1.68, -0.86, 2.59], ["Mg", -1.66, 2.74, -0.01], ["Mg", -1.66, -1.03, -2.56], ["Zn", -0.04, 1.88, -2.62], ["Zn", 0.0, 1.87, 2.65], ["Mg", -1.63, -0.74, 2.74], ["Mg", 1.53, -2.9, -0.01], ["Zn", 3.34, -0.04, -0.1]], "+2": [["O", -0.02, 1.62, 0.27], ["O", 1.35, -0.72, 0.65], ["O", -1.33, -0.83, 0.57], ["O", 0.03, -0.14, -1.66], ["Zn", 0.14, 1.85, -2.43], ["Mg", -1.61, -1.01, -2.46], ["Mg", 1.71, -1.02, -2.44], ["Zn", -2.26, 1.48, 1.65], ["Mg", 1.52, -2.77, 0.41], ["Mg", 1.66, 2.74, 0.12], ["Mg", 1.63, -0.78, 2.7], ["Mg", -1.61, -2.86, 0.09], ["Mg", -1.52, 2.92, -0.28], ["Zn", 3.34, 0.09, 0.04], ["Mg", -1.61, -0.9, 2.83], ["O", 0.02, -0.02, 3.38]]}}}, "notes": {"on all the methods": ["Charges from +4 to 0 were calculated, in a supercell of 64 atoms whose images lie 10.0 Å apart. There, at one mean-value k-point, away from Γ, VASP relaxed 143 defect structures with PBEsol, and then, with r²SCAN, the best at each charge that the defect held. A relaxation stops, often at its first step in the second functional, once it is predicted to gain under 4 meV more in the first or 8 meV in the second (16 after its first step), and that gain is counted. One that runs out of steps may have up to 50 meV left. The size correction (after Kumagai and Oba) uses a static permittivity of 6.5 to 7.7 by axis. Of the structures in PBEsol, 96 began from random places, at charges of +4, +3, +2 and 0, and ten of these came to no usable end. An earlier best structure at each such charge was also relaxed further in PBEsol, towards a tolerance of 0.2 meV. Where PBEsol left other forms near the best there, the lowest few were relaxed in r²SCAN too. Last, four in PBEsol began from the best structure of a nearby charge. That stage, with its finds carried to nearby charges, lowered the first supercell's own state by 0.08 eV at +2. Since the first supercell's size can decide between close structures, two more of them, at charges of +4 and +2, were relaxed in r²SCAN in a larger one too. No clearly lower state came of that. After all that, three more structures were supplied, since other runs of ours suggested a lower state or a further stable charge. At +3 and +2 there were two that we had reached by relaxations, at this charge or others, from a starting structure with the guest in a host atom's place and that atom beside it. At +4 there was one that we had reached by relaxations, at this charge or others, from a structure that our searches by DFT had found for another guest in this crystal. Each was relaxed in r²SCAN in the first supercell and, if it was sound there, in the larger one, which decides. That lowered r²SCAN's own state by 1.32 eV at +4, 0.86 eV at +3 and 0.52 eV at +2. Each form that we had reached so was also tried in PBEsol at any nearby charge where it seemed promising, and only the best were supplied.", "But for what was supplied, only its likeliest places and some random ones were calculated, so a lower one may have been missed.", "A guest that takes a host atom's site, and leaves that atom between the others, can count as this defect too, but the search often misses such forms. The values aren't compared with those of the two as separate defects, which may cost less.", "At a charge of +4 and +2 it has in effect taken one Zn's site in the first supercell, so the atom without a site is the host's.", "Only the nearest neighbours are listed, so longer bonds may be left out.", "Every value leaves out spin–orbit coupling, which in r²SCAN hardly changes the host's gap.", "The host was relaxed with its symmetry kept. On a coarser k-mesh that both codes took, VASP's gap with the supercell's PAW files differs from our DFT code's in HSE06 by −0.040 eV (−1.0%), and in DD-RSH-CAM by −0.059 eV (−1.0%). The conduction-band bottom is set by our DFT code's gap, so depths below it from VASP's cells would change by as much against VASP's own.", "DD-RSH-CAM's share of exact exchange comes from the electronic permittivity in r²SCAN, and wasn't made self-consistent. Fitted to the screening in the random-phase approximation on r²SCAN's bands, its inverse range is 1.39 Å⁻¹.", "The search can still miss a lower structure. In 91 settled defects of a random sample, twelve further random starting structures at each charge that they held lowered the least energy at some Fermi level by over 0.1 eV in 11, in r²SCAN's first supercell. The median of those falls was 0.4 eV (17% of the gap), and the largest 1.9 eV. Counting unstable charges too, 27 of 424 states fell by over 0.1 eV. This record's search had one more round than was tested there, and how often that still misses a structure wasn't measured.", "At a charge of +2, the search's last stage replaced its earlier state, for a gain of under 0.5 eV. That earlier state could still be the lower in a larger supercell or a hybrid.", "To scale any error here, 0.1 eV is 2.6% of this crystal's gap in HSE06. The tests and other runs of ours that the methods' notes cite mostly used earlier builds of the programs."], "on r²SCAN": ["Aligned by the mean electrostatic potential, HSE06's valence-band top lies 0.92 eV below r²SCAN's, and its conduction-band bottom 0.29 eV above r²SCAN's, whose gap is 2.66 eV with the supercell's settings. Unless it is said below, a deep level stays put while those edges move, so its depth changes by that edge's shift.", "With r²SCAN, VASP also relaxed the states that are stable or nearly so in a larger supercell, of 160 atoms whose images lie 13.1 Å apart, and corrected them likewise. That changed their energies by −0.16 eV at +4, −0.19 eV at +3, −0.01 eV at +2 and +0.05 eV at 0. The results include those changes, while the structures and the relaxation that follows a capture are the first cell's. Any other charge takes the change of the nearest one that was repeated. Counting from the valence-band top, the first cell alone gave (+4/+2) at 3.00 eV; (+2/+1) not settled; (+1/0) not settled. A still larger cell might move the formation energy by up to as much again, either way.", "The level (+4/+2) takes more than one electron at once (negative U), and there the charge +3 lies 0.29 eV higher. The level (+2/+1) isn't settled: at a charge of +1, no state was found that holds its electron, but with a calculated band mass of 0.3 free-electron masses that would be bound too tightly for a hydrogen-like model. It isn't known whether the defect can turn negative.", "At a charge of +2, it has 4 O at 1.64 to 1.67 Å, and one Zn atom has moved 3.1 Å away from it. At a charge of +4, it has 4 O at 1.67 Å, and one Zn atom has moved 3.1 Å away from it.", "At a charge of 0 it or the atoms near it can rearrange, but the best such structure that was found misses being stable by 0.71 eV where it comes nearest: it has 4 O at 1.67 to 1.84 Å, and one O atom has moved 1.2 Å towards it.", "These energies put the crystal 51 meV per atom above its competing phases of other formulas, so it is taken as level with them, which narrows the chemical potentials' range or fixes them. From its element at 0 K, whatever else that would form, it costs 3.10 eV less.", "The following capture's numbers are only for information, and aren't settled, since a carrier has a wide orbital, which so small a cell confines. At a charge of +2 the defect can capture a hole from the valence-band top, which frees 2.79 eV. The atoms then rearrange, by 33.9 amu^½ Å in mass-weighted distance. An atom moves by 1.5 Å or more, even to the nearest copy of the final structure. Any error in HSE06's gap passes into these energies. So this capture's relaxation may include a step from one well to another, which one pair of parabolas doesn't describe, and no phonon energy, Huang–Rhys factor, barrier or width is given. This capture is at the level (+3/+2), 2.79 eV above the valence-band top and 1.08 eV below the conduction-band bottom. That isn't among the levels above, since the state at a charge of +3 misses being stable by 0.29 eV where it comes nearest. In that state, with one unpaired electron, it has 4 O at 1.66 Å, and one Mg atom has moved 2.5 Å away from it.", "These further numbers aren't settled. With a calculated band mass of 0.3 free-electron masses, a hydrogen-like model would bind the electron at a charge of +1 by roughly 0.34 eV, though it doesn't hold for so tight an orbit.", "Whether a charge more negative than +1 is stable isn't known, since that turns on an energy that this method can't give.", "These numbers aren't settled, and are only for information. With the Fermi level at the valence-band top, the formation energy came out at 3.24 eV or less at a charge of +1 and 7.02 eV or less at 0. A bound isn't a run's energy, but that of the next charge with a weakly bound carrier added.", "O₂ is taken as no richer than at 1000 K and 1 bar, and all else is at 0 K. With the Fermi level less than 1.63 eV above the valence-band top its energy is below zero, so it would form until it had pushed the Fermi level back. No growth is in equilibrium with so unstable a crystal. ", "The size correction reaches 4.7 eV in the first supercell, so the energy at a charge of +4, +3 and +2 is less sure. HSE06 often makes so wide a gap too narrow, by a few tenths of an eV or, in the widest, by over 2 eV, so levels may lie further from one edge or both than is given, and one just inside the true gap may be missed. The edges' error also passes into the formation energies of charged states, and of those with a shallow or localised carrier.", "The chemical potentials rest on energies at 0 K in r²SCAN, by our DFT code, of the elements, the host and any competing phases, each relaxed within its symmetry and searched for lower magnetic states in small cells. Those phases were picked from lists of known and predicted crystals by earlier calculations and learned potentials' estimates, so one may have been missed. Unmeasured cells that seem to be only the host with a little of the guest weren't counted.", "Between the charges +4 and +2 this Si's Bader charge changes by only 0.01 e, so the carriers that make that difference probably lie mostly on the host's atoms."], "on HSE06": ["Our DFT code then relaxed the perfect cell and eight of the defect's structures in HSE06, on the same lattice. The perfect cell's atoms moved by up to 0.01 Å, which gained 0.01 eV, and the defect's structures were given the same moves beforehand. The valence-band top and the gap of 3.87 eV are HSE06's by our DFT code for the crystal's own cell, whose atoms were relaxed likewise, but on a k-mesh and with its symmetry kept. That hardly changed the gap.", "At each structure's end our DFT code searched for a lower electronic state, with the net spin free. The atoms were held in that search, so it can miss a state that is lower only once they have moved. For the states that count it found none more than 0.03 eV lower.", "Last, this hybrid relaxed the defect straight from each supplied structure. At +4 and +2 that gave the state that counts, whose gain on relaxing is from there. At +3 that came to no usable end.", "With r²SCAN, VASP also relaxed the states that are stable or nearly so in a larger supercell, of 160 atoms whose images lie 13.1 Å apart, and corrected them likewise. That changed their energies by −0.16 eV at +4, −0.19 eV at +3, −0.01 eV at +2 and +0.05 eV at 0. HSE06 wasn't run in that cell, and its energies at those charges are given the same changes. Any other charge takes the change of the nearest one that was repeated. But the hybrid's state takes +0.01 eV at +3 instead, which is r²SCAN's change for another of its structures or spins.", "As the Fermi level rises through the gap, the defect's charge seems to go from +4 to +2, then +1, then 0. (+4/+2) isn't settled: at a charge of +3, no state was found that holds its electron, but with a calculated band mass of 0.3 free-electron masses that would be bound too tightly for a hydrogen-like model. Whatever that state's energy, the charges +4 and +2 cross 3.21 eV above the valence-band top and 0.66 eV below the conduction-band bottom. The charge of +2 may not be stable at all, since the state at a charge of +3 may lie lower. (+2/+1) isn't settled: at a charge of +1, no state was found that holds its electron, but with a calculated band mass of 0.3 free-electron masses that would be bound too tightly for a hydrogen-like model. (+1/0) isn't settled: at a charge of +1, no state was found that holds its electron, but with a calculated band mass of 0.3 free-electron masses that would be bound too tightly for a hydrogen-like model. It isn't known whether the defect can turn negative.", "Not all of that study's levels are settled.", "At a charge of +2, it has 4 O at 1.64 to 1.66 Å, and one Zn atom has moved 3.1 Å away from it. At a charge of +4, it has 4 O at 1.66 Å, and one Zn atom has moved 3.1 Å away from it.", "At a charge of 0 it can rearrange, but the best such structure that was found misses being stable by 0.79 eV where it comes nearest: it has 4 O at 1.66 to 1.84 Å, and one O atom has moved 1.2 Å towards it.", "In HSE06 some of the charge is in a band at a charge of +1, so that state is left out.", "The defect's own relaxation in HSE06 gained 0.02 eV at +4, 0.03 eV at +3, 0.02 eV at +2 and 0.03 eV at 0.", "These further numbers aren't settled. A state at a charge of +1 isn't counted, since some of the charge is in a band. If it is counted, then by HSE06's own states, at +4, +3, +2, +1 and 0, the metastable (+1/0) lies 0.16 eV below the conduction-band bottom, (+4/+3) lies 0.14 eV inside the conduction band and (+2/+1) lies 0.62 eV inside the conduction band. The energy of so spread an electron depends on the cell. At its one k-point, the perfect crystal's lowest empty level lies 0.88 eV above the conduction-band bottom, and the electron gains up to 0.17 eV by exchange with itself.", "HSE06 often makes so wide a gap too narrow, by a few tenths of an eV or, in the widest, by over 2 eV, so levels may lie further from one edge or both than is given, and one just inside the true gap may be missed."], "on DD-RSH-CAM": ["Our DFT code then relaxed the perfect cell and eight of the defect's structures in DD-RSH-CAM, on the same lattice. The perfect cell's atoms moved by up to 0.01 Å, which gained 0.01 eV, and the defect's structures were given the same moves beforehand. The valence-band top and the gap of 5.73 eV are DD-RSH-CAM's by our DFT code for the crystal's own cell, whose atoms were relaxed likewise, but on a k-mesh and with its symmetry kept. That widened the gap by 0.01 eV. DD-RSH-CAM's share of exact exchange falls from 100% at short range to 30% at long range, which is the inverse of the crystal's electronic permittivity, and is half way between at 0.3 Å.", "At each structure's end our DFT code searched for a lower electronic state, with the net spin free. The atoms were held in that search, so it can miss a state that is lower only once they have moved. For the states that count it found none more than 0.03 eV lower.", "Last, this hybrid relaxed the defect straight from each supplied structure. At +4 and +2 that gave the state that counts, whose gain on relaxing is from there. At +3 that came to no usable end.", "With r²SCAN, VASP also relaxed the states that are stable or nearly so in a larger supercell, of 160 atoms whose images lie 13.1 Å apart, and corrected them likewise. That changed their energies by −0.16 eV at +4, −0.19 eV at +3, −0.01 eV at +2 and +0.05 eV at 0. DD-RSH-CAM wasn't run in that cell, and its energies at those charges are given the same changes. Any other charge takes the change of the nearest one that was repeated. But the hybrid's state takes +0.01 eV at +3 instead, which is r²SCAN's change for another of its structures or spins.", "As the Fermi level rises through the gap, the defect's charge seems to go from +4 to +2, then 0. (+4/+2) lies 4.60 eV above the valence-band top and 1.13 eV below the conduction-band bottom. It takes more than one electron at once (negative U), and there the charge +3 lies 0.63 eV higher. (+2/0) isn't settled: at a charge of +1, no state was found that holds its electron, but with a calculated band mass of 0.3 free-electron masses that would be bound too tightly for a hydrogen-like model. Whatever that state's energy, the charges +2 and 0 cross 5.44 eV above the valence-band top and 0.29 eV below the conduction-band bottom. The charge of 0 may not be stable at all, since the state at a charge of +1 may lie lower. No negative state was found to be stable in the gap.", "That puts (+4/+2) 0.79 eV below HSE06's conduction-band bottom. Not all of that study's levels are settled.", "At a charge of +2, it has 4 O at 1.63 to 1.65 Å, and one Zn atom has moved 3.1 Å away from it. At a charge of +4, it has 4 O at 1.65 Å, and one Zn atom has moved 3.1 Å away from it. At a charge of 0, it has 4 O at 1.65 to 1.83 Å, and one O atom has moved 1.2 Å towards it.", "In DD-RSH-CAM some of the charge is in a band at a charge of +1, so that state is left out.", "The defect's own relaxation in DD-RSH-CAM gained 0.06 eV at +4, 0.11 eV at +3, 0.13 eV at +2 and 0.16 eV at 0.", "No run was made at a negative charge, since the search stops where PBEsol shows no level of the defect's own for more electrons, so such a state isn't ruled out.", "These further numbers aren't settled. A state at a charge of +1 isn't counted, since some of the charge is in a band. If it is counted, then by DD-RSH-CAM's own states, at +4, +3, +2, +1 and 0, (+2/+1) lies 0.39 eV inside the conduction band. The energy of so spread an electron depends on the cell. At its one k-point, the perfect crystal's lowest empty level lies 0.90 eV above the conduction-band bottom, and the electron gains up to 0.57 eV by exchange with itself.", "In our tests on oxides of Zn, Cd or main-group metals, DD-RSH-CAM's gap was usually wider than the measured one, in nine of them by 0.7 eV on average. So this gap may be too wide, and levels may lie nearer one edge or both than is given."]}, "run_times": ["HSE06 single point, with a search for lower states, in our DFT code (64 atoms): 159 s on 8 vCPUs (AMD EPYC).", "HSE06 relaxation, with a search for lower states, in our DFT code, 6 runs (64 to 65 atoms): 133 to 465 s each on 8 vCPUs (AMD EPYC, Intel Xeon).", "HSE06 band edges of the host in our DFT code (8 atoms): 12 s on 16 vCPUs (AMD EPYC).", "HSE06 relaxation of the host's own cell in our DFT code (8 atoms): 16 s on 8 vCPUs (AMD EPYC).", "HSE06 band edges of the host in our DFT code (8 atoms): 24 s on 8 vCPUs (AMD EPYC).", "DD-RSH-CAM single point, with a search for lower states, in our DFT code (64 atoms): 240 s on 8 vCPUs (AMD EPYC).", "DD-RSH-CAM relaxation, with a search for lower states, in our DFT code, 6 runs (64 to 65 atoms): 191 to 1,836 s each on 8 vCPUs (AMD EPYC, Intel Xeon).", "DD-RSH-CAM band edges of the host in our DFT code (8 atoms): 14 s on 16 vCPUs (AMD EPYC).", "DD-RSH-CAM relaxation of the host's own cell in our DFT code (8 atoms): 81 s on 8 vCPUs (Intel Xeon).", "DD-RSH-CAM band edges of the host in our DFT code (8 atoms): 54 s on 8 vCPUs (Intel Xeon).", "HSE06 relaxation, with a search for lower states, in our DFT code, 3 runs (65 atoms): 14 to 19 s each on one H100.", "DD-RSH-CAM relaxation, with a search for lower states, in our DFT code, 3 runs (65 atoms): 20 to 23 s each on one H100.", "HSE06 single point of a reference in our DFT code (2 atoms): 11 s on 8 vCPUs (AMD EPYC).", "r²SCAN single point, with a search for lower states, in our DFT code, 3 runs (64 to 65 atoms): 29 to 62 s each on 8 vCPUs (AMD EPYC, AMD EPYC 9755).", "r²SCAN single point of a reference in our DFT code (2 atoms): 3 s on 8 vCPUs (AMD EPYC)."]}